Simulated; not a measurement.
{"formula": "CrPd9Bi2", "space_group": "P4/mmm", "property": "Bader charges", "method": {"name": "r²SCAN, with Bader's analysis of the density", "program": "our DFT code", "known_error": "In our tests on over 100 crystals, our DFT code's and VASP's mean charges of an element differed by 0.01 e in the median, and by about 0.3 e at most, in perchlorates, where our DFT code's match a calculation with all the electrons."}, "notes": ["Sites are numbered by element in the order of the structure's list, and are given only where an element's atoms differ by 0.05 e or more.", "A Bader charge is not an oxidation state: in a salt it's usually smaller, and in an alloy it also counts how the atoms share the space.", "Our own script averages the atoms' charges, and gives any maximum of the density on a bond between two like atoms of a non-metal or metalloid to those atoms.", "Electrons between the atoms, as in an electride, count as an atom's unless the density has a maximum there.", "The values leave out spin–orbit coupling.", "The remaining notes are on the crystal's structure and ground state.", "r²SCAN puts the magnetic metals Cr, Fe and Co too low in energy beside many of their compounds, so one that has been made can seem unstable, most of all where that element is among its competing phases.", "r²SCAN can give a metal moments that are too large, or that the real one lacks, and can choose the wrong order."], "values": {"mean_charges_e": {"Cr": 0.98, "Pd": -0.26, "Bi": 0.7}, "charges_of_unlike_sites_e": {"Pd1": -0.31, "Pd2": -0.2, "Pd3": -0.24, "Pd4": -0.3}, "mean_basin_volumes_Å3": {"Cr": 11.2, "Pd": 16.5, "Bi": 18.5}}, "structure": {"cell": {"a": 4.032, "c": 12.119}, "sites": [["Cr", "1a", 0, 0, 0], ["Pd", "1c", 0.5, 0.5, 0], ["Pd", "2e", 0, 0.5, 0.5], ["Pd", "2h", 0.5, 0.5, 0.3324], ["Pd", "4i", 0, 0.5, 0.1558], ["Bi", "2g", 0, 0, 0.3225]], "relaxed_in": "r²SCAN", "starting_structure": "a calculated one from the Alexandria database"}, "ground_state": {"method": "r²SCAN", "program": "our DFT code", "energy_above_hull_meV_per_atom": 10, "magnetic_order": "antiferromagnetic"}, "run_times": {"this_property": ["Our DFT code, r²SCAN single point with Bader charges (24 atoms, 216 k-points, spin-polarised): 94 s on 16 vCPUs (AMD EPYC)."]}}